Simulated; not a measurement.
{"formula": "LaFe2Si2", "space_group": "I4/mmm", "property": "surface energy and work function", "of": {"face": "(1 0 1)", "termination": "half a plane of La, with Fe at 0.95 Å beneath it as cut"}, "method": {"name": "r²SCAN on a slab", "program": "dft", "known_error": "In our r²SCAN tests on four faces of Fe and Ni, work functions were 0.25 to 1.0 eV too low, and Fe's mean surface energy matched measurement; other magnets' are untested."}, "notes": ["The slab was started in the crystal's magnetic order, and no other was tried at the face.", "The surface stress is rough: in our test on one face of a metal, it went from 0.8 to 1.9 N/m with the mesh and the thickness.", "The moments are sizes, for each element's outermost atoms, however deep those lie. Each is within a sphere whose radius is about 0.4 of its atom's shortest bond, so a change in that bond at the face changes the value by that alone.", "The cut leaves half of one plane on each side, and a face that ends in a whole plane can have very different values.", "The slab is bare and stoichiometric. A learned potential (PET-OMat) chose its cut and starting positions, from which r²SCAN relaxed it. A reconstruction may have been missed, and no other thickness was tried.", "The remaining notes are on the crystal's structure and ground state.", "r²SCAN puts the magnetic metals Cr, Fe and Co too low in energy beside many of their compounds, so one that has been made can seem unstable, most of all where that element is among its competing phases.", "r²SCAN can give a metal moments that are too large, or that the real one lacks, and can choose the wrong order."], "caution": "The crystal's structure or ground state is in some doubt; see the notes after the results.", "values": {"surface_energy_J_per_m2": 1.69, "work_function_eV": 2.94, "tensile_surface_stress_averaged_over_directions_N_per_m": 0.1, "outer_atoms_move_out_from_slab_middle_A": {"La": -0.22}, "moment_within_spheres_of_topmost_atoms_μB": {"Fe": 2.56}, "their_moment_within_spheres_in_the_crystal_μB": {"Fe": 2.43}}, "structure": {"cell": {"a": 4.116, "c": 10.124}, "sites": [["La", "2a", 0, 0, 0], ["Fe", "4d", 0, 0.5, 0.25], ["Si", "4e", 0, 0, 0.3687]], "relaxed_in": "r²SCAN", "starting_structure": "a calculated one from the Materials Project", "slab": {"atoms": 60, "thickness_A": 11.4, "surface_cell": {"a": 8.23, "b": 11.72, "gamma": 68.8}}}, "ground_state": {"method": "r²SCAN", "program": "dft", "energy_above_hull_meV_per_atom": 26, "magnetic_order": "antiferromagnetic"}, "notes_on_the_results": {"notes": ["The cut breaks 17.8 La–Fe (3.26 Å), 17.8 La–Si (3.16 to 3.24 Å), 8.9 Fe–Si (2.38 Å) and 4.4 Fe–Fe (2.86 Å) bonds per nm², for the two new faces together.", "Another cut of this face gives 1.62 J/m².", "The remaining notes are on the crystal's structure and ground state.", "In its magnetic order, a distortion strains the crystal by up to 1.6%, which is averaged out in the structure that is given."]}, "run_times": {"this_property": ["The learned potential PET-OMat, first guess at the structure, which DFT may not use (10 atoms): 9 s on 4 vCPUs (AMD EPYC).", "The learned potential PET-OMat, screening and relaxations of candidate slabs, 3 runs (at most 96 atoms): from 49 s (1 face) to 3.3 min (12 faces) on 16 vCPUs, summing to 5.1 min.", "r²SCAN relaxation in a fixed cell, 5 runs (spin-polarised, cell with vacuum): from 48 s (30 atoms, 49 k-points, 5 steps) to 4.7 min (60 atoms, 20 k-points, 10 steps) on 16 vCPUs (AMD EPYC), summing to 9.6 min.", "r²SCAN single point, 9 runs (spin-polarised): from 34 s (10 atoms, 1,300 k-points) to 3.6 min (60 atoms, 35 k-points, cell with vacuum) on 16 vCPUs, summing to 14 min.", "Together these used 7.6 vCPU-hours.", "These runs were for 5 cuts of its faces together."]}}